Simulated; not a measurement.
{"formula": "MgCdSi2As4", "space_group": "I-4", "property": "point defect", "of": {"defect": "As vacancy"}, "method": {"name": "DD-RSH-CAM supercell at one k-point, with the atoms held where r²SCAN left them after a search in PBEsol, and corrected for its size", "program": "VASP 6.6.1, with our DFT code for the band gap and the permittivities, and pydefect 0.10.1 for the correction", "known_error": "Seven anion vacancies' levels were 0.2 eV from measured ones on average."}, "notes": ["Charges from +3 to −3 were calculated, in a supercell of 48 atoms whose images lie 10.8 Å apart. There, at one mean-value k-point, away from Γ, VASP relaxed 20 defect structures with PBEsol, and then, with r²SCAN, the best at each charge that the defect held. A relaxation stops, often at its first step in the second functional, once it is predicted to gain under 4 meV more in the first or 8 meV in the second, and that gain is counted. One that runs out of steps may have up to 50 meV left. The size correction (after Kumagai and Oba) uses a static permittivity of 12.0 to 12.3 by axis.", "Only the nearest neighbours are listed, so longer bonds may be left out.", "The remaining notes are on the crystal's structure and ground state.", "The gap in r²SCAN is typically 20 to 30% too narrow, by our tests."], "caution": "Some of these results are doubtful; see the notes after them.", "structure": {"cell": {"a": 5.913, "c": 10.823}, "sites": [["Mg", "2a", 0, 0, 0], ["Cd", "2c", 0, 0.5, 0.25], ["Si", "2b", 0, 0, 0.5], ["Si", "2d", 0, 0.5, 0.75], ["As", "8g", 0.2114, 0.2535, 0.6229]], "relaxed_in": "r²SCAN", "starting_structure": "a calculated one from the Open Quantum Materials Database"}, "values": {"host_band_gap_eV": 1.94, "stable_charges": [3, 2, 1, 0, -1], "transition_levels": [{"charges": "+3/+2", "above_valence_band_eV": 0.17, "below_conduction_band_eV": 1.77}, {"charges": "+2/+1", "above_valence_band_eV": 0.24, "below_conduction_band_eV": 1.7}, {"charges": "+1/0", "above_valence_band_eV": 0.79, "below_conduction_band_eV": 1.15}, {"charges": "0/-1", "above_valence_band_eV": 0.86, "below_conduction_band_eV": 1.08}]}, "ground_state": {"method": "r²SCAN", "program": "our DFT code", "energy_above_hull_meV_per_atom": 0, "magnetic_order": "none"}, "notes_on_the_results": {"notes": ["VASP then ran DD-RSH-CAM on seven of the defect's structures and on the perfect cell, with the atoms held. Those are the states that were stable in r²SCAN or might become so, and the hybrid hasn't tested any other charge. The valence-band top is the perfect cell's highest level, moved by r²SCAN's step from its k-point to the true top, and the gap of 1.9 eV is DD-RSH-CAM's by our DFT code. DD-RSH-CAM's share of exact exchange falls from 100% at short range to 10% at long range, which is the inverse of the crystal's electronic permittivity, and is half way between at 0.4 Å.", "As the Fermi level rises through the gap, the defect's charge goes from +3 to +2, then +1, then 0, then −1. (+3/+2) lies 0.17 eV above the valence-band top and 1.77 eV below the conduction-band bottom. (+2/+1) lies 0.24 eV above the valence-band top and 1.70 eV below the conduction-band bottom. (+1/0) lies 0.79 eV above the valence-band top and 1.15 eV below the conduction-band bottom. (0/−1) lies 0.86 eV above the valence-band top and 1.08 eV below the conduction-band bottom.", "Counting from the valence-band top, the study from r²SCAN's energies, in HSE06's gap of 1.9 eV, has (+3/+2) at 0.03 eV; (+2/+1) at 0.06 eV; (+1/0) at 0.65 eV; (0/−1) at 0.80 eV; (−1/−2) at 1.86 eV. That puts (+3/+2) 1.86 eV, (+2/+1) 1.82 eV, (+1/0) 1.23 eV, (0/−1) 1.08 eV and (−1/−2) 0.02 eV below HSE06's conduction-band bottom.", "At a charge of +3, its 2 nearest Si (at first 2.36 Å away) move about 0.6 Å outwards, its nearest Mg (at first 2.61 Å away) moves about 0.3 Å outwards, and its nearest Cd (at first 2.66 Å away) moves about 0.45 Å outwards. At a charge of +2, with one unpaired electron and 47% of the atoms' spin on one Si, its 2 nearest Si (at first 2.36 Å away) move by 0.1 to 0.5 Å outwards, its nearest Mg (at first 2.61 Å away) moves about 0.2 Å outwards, and its nearest Cd (at first 2.66 Å away) moves about 0.4 Å outwards. At a charge of +1, its 2 nearest Si (at first 2.36 Å away) move by up to 0.5 Å outwards and 0.2 Å inwards, its nearest Mg (at first 2.61 Å away) moves by under 0.05 Å on average, and its nearest Cd (at first 2.66 Å away) moves about 0.75 Å inwards. At a charge of 0, with one unpaired electron and 72% of the atoms' spin on two Si and three As, its 2 nearest Si (at first 2.36 Å away) move about 0.15 Å inwards, its nearest Mg (at first 2.61 Å away) moves about 0.85 Å inwards, and its nearest Cd (at first 2.66 Å away) moves about 0.3 Å outwards. At a charge of −1, one Mg atom nearby moves 1.1 Å towards the site, and then has 3 As at 2.83 to 3.21 Å and 2 Si at 2.85 to 2.90 Å.", "That near the valence-band top, and at so high a charge, (+3/+2) and (+2/+1) may not lie in the gap at all, given the error of the correction for the cell's size.", "The charges +2 and 0 are stable by 0.03 eV at most, which is within this method's error, so they may not all be stable."]}, "run_times": {"this_property": ["Our DFT code, r²SCAN DFPT permittivity and Born charges with their ground state (8 atoms, 75 k-points, 7×7×7 k-mesh for the density and further k-points of its own for the field's response): 52 s on 16 vCPUs (AMD EPYC).", "Our DFT code, RPA@r²SCAN dielectric matrix at one q-point with its ground state (8 atoms, 4 k-points, 789 empty bands, 150 eV screening cutoff): 9 s on 16 vCPUs (AMD EPYC).", "Our DFT code, DD-RSH-CAM single point (8 atoms, 4×4×4 k-mesh): 43 s on 16 vCPUs (AMD EPYC).", "Our DFT code, DD-RSH-CAM's screened stand-in single point with band energies (8 atoms, 4×4×4 k-mesh, bands at 4 k-points): 39 s on 16 vCPUs (AMD EPYC).", "Our DFT code, r²SCAN single point (8 atoms, 4×4×4 k-mesh): 8 s on 4 vCPUs (Intel Xeon 6975P-C).", "Our DFT code, HSE06 single point with band energies (8 atoms, 4×4×4 k-mesh, bands at 4 k-points): 51 s on 16 vCPUs (Intel Xeon).", "Our DFT code, r²SCAN single point with band energies (8 atoms, 5×5×5 k-mesh, bands at 4 k-points): 10 s on 4 vCPUs (Intel Xeon Platinum 8259CL).", "Our DFT code, r²SCAN DFPT Γ-point phonons, permittivity and Born charges with their ground state (8 atoms, 75 k-points, 7×7×7 k-mesh for the density and further k-points of its own for the field's response): 2.8 min on 4 vCPUs (Intel Xeon 6975P-C).", "pydefect, finite-size charge corrections, 30 runs: 1 to 4 s each on 4 vCPUs (AMD EPYC), summing to 73 s.", "Its runs, timed or not, include those on the perfect crystal, and the semilocal search for the defect's structures."]}}